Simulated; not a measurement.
{"formula": "CrRh4CuGa2", "space_group": "P4/mmm", "property": "plasma frequency and Fermi velocity", "method": {"name": "r²SCAN", "program": "The DFT code and BoltzTraP2 26.3.1", "known_error": "In our tests on 28 metals, its plasma frequencies missed the measured ones by 13% in the median and were mostly too high, most of all in the magnets Fe and FeSn, at 1.7 and 2.6 times the measured."}, "notes": ["BoltzTraP2 interpolated the bands from 430 irreducible k-points. The sums over the Fermi surface are at 300 K, without spin–orbit coupling. The plasma frequency is Drude's, unscreened. All electrons are taken to have one mean free path λ, which isn't calculated. Correlations that make electrons heavier are left out.", "These are the figures of the magnetic order that is given, and can change much with that order.", "The remaining notes are on the crystal's structure and ground state.", "r²SCAN can give a metal moments that are too large, or that the real one lacks, and can choose the wrong order."], "values": {"plasma_frequency_eV": 2.99, "rms_fermi_velocity_1e5_m_per_s": 3.53, "resistivity_times_mean_free_path_1e-16_ohm_m2": 21.2, "lowest_plasma_frequency_eV": 2.99, "highest_plasma_frequency_eV": 3.0, "resistivity_times_mean_free_path_along_best_axis_1e-16_ohm_m2": 19.7, "resistivity_times_mean_free_path_along_worst_axis_1e-16_ohm_m2": 22.1}, "structure": {"cell": {"a": 4.205, "c": 6.003}, "sites": [["Cr", "1a", 0, 0, 0], ["Rh", "4i", 0, 0.5, 0.2491], ["Cu", "1d", 0.5, 0.5, 0.5], ["Ga", "1b", 0, 0, 0.5], ["Ga", "1c", 0.5, 0.5, 0]], "relaxed_in": "r²SCAN", "starting_structure": "a calculated one from the Open Quantum Materials Database"}, "ground_state": {"method": "r²SCAN", "program": "dft", "energy_above_hull_meV_per_atom": 0, "magnetic_order": "antiferromagnetic"}, "notes_on_the_results": {"notes": ["The plasma frequency is 3.00 eV in the ab plane and 2.99 along c, with a root mean square of 2.99. On their own k-mesh, these sums have 0.37 states per eV and atom at the Fermi level.", "The resistivity times λ is 22.1 × 10⁻¹⁶ Ω m² in the ab plane and 19.7 along c, with a harmonic mean of 21.2."]}, "run_times": {"this_property": ["r²SCAN single point with band energies, 6 runs (16 atoms, 400 k-points, spin-polarised): from 32 s (bands at 69 k-points) to 87 s (bands at 320 k-points) on 16 vCPUs (AMD EPYC), summing to 6.1 min.", "BoltzTraP2, band interpolation and Boltzmann transport, 3 runs (16 atoms, 18 bands): from 5 s (69 irreducible k-points) to 6 s (430 irreducible k-points) on 4 vCPUs (AMD EPYC), summing to 17 s.", "Together these used 99 vCPU-minutes."]}}